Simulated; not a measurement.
{"formula": "SmNbO4", "space_group": "C2/c", "property": "elastic stiffness", "method": {"name": "r²SCAN, from the stresses under strains of about 1% with the atoms relaxed, at 0 K", "program": "our DFT code", "known_error": "In our tests of r²SCAN on semiconductors and insulators without moments, the bulk modulus was typically 6% from the measured one (167 crystals), and the shear modulus 4%, mostly too high (57)."}, "notes": ["The constants are the independent ones, in Voigt's notation, with x along a and y in the plane of a and b.", "The first three moduli are a polycrystal's, as Hill's means of Reuss's and Voigt's bounds, and they give the sound speeds and the Debye temperature. The hydrostatic bulk modulus is a single crystal's, in the limit of zero pressure. The minimum conductivity is Cahill's estimate of what vibrations alone would carry in the same solid fully disordered, at high temperature, and isn't the crystal's.", "An elastically stable crystal can still have unstable vibrations.", "With 4f held in the core, any softening from those electrons' order or their response to a strain is left out. In our tests on 19 such crystals of trivalent lanthanides, eight of them elements, the bulk modulus was typically 4% from the measured one.", "The remaining notes are on the crystal's structure and ground state.", "Sm is calculated as trivalent, with its 4f electrons held in the core, so their moment and levels are left out. Its PAW file is pslibrary's, regenerated with an added f projector that was set by agreement with VASP.", "Sm's empty 4f level may really lie below the conduction band, and narrow the gap.", "The gap in r²SCAN is usually too narrow, unless a real 4f level lies inside it."], "values": {"bulk_modulus_GPa": 140, "shear_modulus_GPa": 57.0, "young_modulus_GPa": 151, "poisson_ratio": 0.32, "elastically_stable": true, "elastic_constants_GPa": {"C11": 214, "C12": 66.2, "C13": 138, "C22": 214, "C23": 99.0, "C33": 273, "C44": 59.2, "C55": 70.2, "C66": 48.4, "C15": 36.1, "C25": 2.6, "C35": -24.3, "C46": 3.1}, "density_g_per_cm3": 6.57, "hydrostatic_bulk_modulus_GPa": 134, "bulk_modulus_bounds_GPa": [134, 145], "shear_modulus_bounds_GPa": [51.9, 62.1], "universal_anisotropy_index": 1.1, "bulk_over_shear_modulus": 2.45, "young_moduli_along_x_y_z_GPa": [110, 176, 136], "linear_compressibilities_along_x_y_z_per_TPa": [3.69, 3.36, 0.42], "longitudinal_sound_speed_km_per_s": 5.73, "transverse_sound_speed_km_per_s": 2.95, "mean_sound_speed_km_per_s": 3.3, "debye_temperature_K": 418, "minimum_lattice_thermal_conductivity_W_per_m_K": 1.2}, "structure": {"cell": {"a": 7.204, "b": 11.203, "c": 5.151, "beta": 131.66}, "sites": [["Sm", "4e", 0, 0.1285, 0.25], ["Nb", "4e", 0, 0.6075, 0.25], ["O", "8f", 0.1553, 0.2916, 0.6604], ["O", "8f", 0.2437, 0.4671, 0.1927]], "relaxed_in": "r²SCAN", "starting_structure": "a calculated one from the Materials Project"}, "ground_state": {"method": "r²SCAN", "program": "our DFT code", "energy_above_hull_meV_per_atom": 0, "magnetic_order_without_4f_moments": "none"}, "run_times": {"this_property": ["Our DFT code, r²SCAN relaxation in a fixed cell for the elastic constants, 7 runs (12 atoms, 128 k-points): from 14 s (3 steps) to 53 s (5 steps) on 4 vCPUs, summing to 3.5 min.", "Our DFT code, r²SCAN relaxation in a fixed cell for the elastic constants, 2 runs (12 atoms, 128 k-points): 11 s (6 steps) and 15 s (5 steps) on 16 vCPUs.", "Together these used 21 vCPU-minutes."]}}